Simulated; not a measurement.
{"formula": "KEuGeSe4", "space_group": "P2_1/m", "property": "relaxed structure and formation energy", "method": {"name": "r²SCAN+rVV10", "program": "dft"}, "notes": ["The hull is built from a list of measured and predicted phases of these elements, in the same method. Most of those were relaxed by a learned potential and then loosely by DFT, which in a few left the potential's cell as it was.", "A label such as Se1 counts that element's sites, in the structure's order.", "r²SCAN can make the volume of a compound of divalent Eu 5% too small."], "caution": "Some of these results are doubtful; see the notes after them.", "structure": {"cell": {"a": 7.125, "b": 6.376, "c": 9.065, "beta": 107.09}, "sites": [["K", "2e", 0.238, 0.25, 0.4401], ["Eu", "2e", 0.2556, 0.25, 0.9423], ["Ge", "2e", 0.7343, 0.25, 0.8153], ["Se", "2e", 0.9085, 0.25, 0.078], ["Se", "2e", 0.9213, 0.25, 0.646], ["Se", "4f", 0.49, 0.5152, 0.7683]], "relaxed_in": "r²SCAN+rVV10", "before_relaxation": {"source": "a guess, made by putting other elements into another crystal's structure, and relaxing or resizing it with learned potentials", "space_group": "P2_1", "cell": {"a": 6.91, "b": 7.087, "c": 9.141, "beta": 107.75}, "sites": [["K", "2a", 0.2466, 0, 0.4381], ["Eu", "2a", 0.2672, 0.9799, 0.9464], ["Ge", "2a", 0.277, 0.5293, 0.1752], ["Se", "2a", 0.0683, 0.5849, 0.923], ["Se", "2a", 0.0785, 0.5389, 0.3398], ["Se", "2a", 0.4713, 0.2649, 0.7739], ["Se", "2a", 0.4777, 0.2545, 0.2094]]}}, "values": {"formation_energy_eV_per_atom": -1.195, "energy_above_hull_meV_per_atom": 13, "cohesive_energy_eV_per_atom": 3.79, "band_gap_eV": 0.0, "states_at_fermi_level_per_eV_per_atom": 0.58, "unenhanced_sommerfeld_coefficient_mJ_per_K2_per_mol_of_atoms": 1.37, "density_g_per_cm3": 4.89, "volume_Å3_per_atom": 28.12, "magnetic_order": "antiferromagnetic", "kind_of_order_is_decided_in_this_method": false, "net_moment_μB_per_formula_unit": 0.0, "dimensions_of_bonding": 3, "is_polar": false, "nearest_neighbours_Å": {"Ge–Se": 2.31, "Eu–Se": 3.02, "K–Se": 3.32}, "neighbours": {"K": "8 Se at 3.32 to 3.43 Å", "Eu": "8 Se at 3.02 to 3.38 Å", "Ge": "4 Se (1 at 2.31, 1 at 2.34 and 2 at 2.37 Å) [GeSe₄ tetrahedron, angles 91 to 116°]", "Se1": "1 Ge at 2.34 Å, 3 Eu (1 at 3.07 and 2 at 3.38 Å) and 1 K at 3.43 Å", "Se2": "1 Ge at 2.31 Å, 1 Eu at 3.02 Å and 3 K (1 at 3.32 and 2 at 3.40 Å)", "Se3": "1 Ge at 2.37 Å, 2 Eu at 3.10 and 3.11 Å and 2 K at 3.42 and 3.43 Å"}, "shortest_distances_of_other_pairs_Å": {"Eu–Ge": 3.55, "K–Ge": 3.98}, "lowest_mixture_of_other_formulas": [{"formula": "K2Ge2Se5", "space_group": "P2_1/c", "share_of_atoms": 0.643, "formation_energy_eV_per_atom": -0.793, "structure_is_from": "the Materials Project"}, {"formula": "Eu3Se4", "space_group": "I-43d", "share_of_atoms": 0.25, "formation_energy_eV_per_atom": -2.085, "structure_is_by_analogy": true}, {"formula": "EuSe2", "space_group": "P2_1", "share_of_atoms": 0.107, "formation_energy_eV_per_atom": -1.651, "structure_is_by_analogy": true}], "energy_above_that_mixture_meV_per_atom": 13}, "notes_on_the_results": {"notes": ["DFT reaches this structure both by itself and after a learned potential has taken the relaxation's first steps. No distortion of lower symmetry was looked for, except any that an order of spins or orbitals brings, so the crystal may be unstable against one.", "The states at the Fermi level are averaged over about 0.1 eV. Its bands overlap so little that this average may be what gives it most of them, so they and the Sommerfeld coefficient are only rough.", "The crystal's relaxation began in space group P2_1 with 14 atoms in the primitive cell, and ended within 0.03 Å of the higher symmetry of space group P2_1/m.", "Through its 8 Se, Eu shares edges with 4 Eu and 4 Ge, and corners with 2 Eu. Through its 4 Se, Ge shares edges with 4 Eu. That count leaves out K.", "The formation energy is relative to bcc K, distorted bcc Eu (antiferromagnetic in r²SCAN+rVV10), diamond Ge and trigonal Se.", "No other structure of this formula was found to lie lower.", "The magnetic order is undecided, since the lowest states are too close to rank with confidence.", "It has no gap, as the valence and conduction bands overlap, by at least 0.04 eV. r²SCAN puts europium's filled 4f states too high, which often closes a gap. In that functional the crystal's electrons nearly fill whole bands, so the real one may well be a semiconductor.", "r²SCAN+rVV10 can choose the wrong magnetic order in a metal."], "on_the_method": {"known_error": "On compounds with a large volume per atom in our tests, it missed measured formation enthalpies by 0.06 eV per atom and volumes by 1.7% on average. Its competing phases and elements may have used any of our builds. Put on one zero, their energies agreed within 0.13 meV per atom in nine of ten, but about one magnetic run in fifty ended in another state."}}, "run_times": {"relaxation_and_ground_state": ["The learned potential PET-OMat, first guess at the structure, which DFT may not use (14 atoms): 9 s on 4 vCPUs (Intel Xeon).", "r²SCAN+rVV10 single point, 2 runs (14 atoms, 24 k-points, spin-polarised): 46 to 48 s each on 4 vCPUs (Intel Xeon).", "r²SCAN+rVV10 single point, 21 runs (spin-polarised, light settings): from 10 s (14 atoms, 80 k-points) to 86 s (28 atoms, 50 k-points) on 16 vCPUs, summing to 14 min.", "r²SCAN+rVV10 relaxation, 8 runs (spin-polarised): from 16 s (14 atoms, 36 k-points, 2 steps) to 4.7 min (28 atoms, 120 k-points, 4 steps) on 16 vCPUs, summing to 18 min.", "r²SCAN+rVV10 single point with band energies (28 atoms, 120 k-points, bands at 176 k-points, spin-polarised): 5.1 min on 16 vCPUs (Intel Xeon).", "Together these used 10 vCPU-hours."]}}